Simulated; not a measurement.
{"formula": "Mn2FePd8", "space_group": "C2/m", "property": "orbital make-up of the electronic states", "method": {"name": "r²SCAN, with Löwdin's projections of the states", "program": "our DFT code", "known_error": "In our tests on 61 crystals, our DFT code and VASP agreed within 0.05 eV on a centre and 1 point on a share nine times in ten, but another choice of orbitals often changes a share by 10 to 60% of itself, and typically moves a centre by 0.1 eV, or by 0.3 for an early metal's d and 0.7 for a metal's p."}, "notes": ["Our DFT code projects the states on free atoms' orbitals, made orthogonal by Löwdin's method, and our own script averages over energy, so counts and shares are approximate.", "A shell's centre is the mean energy of the middle 80% of its filled states, over all its element's atoms, and its marks are the means around their 10% and 90% points. Its count includes its share of the bonds, so a formally empty shell has one too.", "Energies are from the Fermi level, and states are counted down to −12 eV. A shell may have gaps between its marks, so its centre is a mean and needn't be a level. Weight in a distant band can pull a mark far out, and the centre too.", "Densities of states are of both spins, and are converged to about 5%, except beside narrow peaks and in dips. Those at the Fermi level are averaged over about 0.1 eV, so beside a steep edge they take in its tail.", "The rest of the states lies in shells that aren't named, such as most elements' outer s, or in no orbital, as between the atoms. Most metals' empty p shells aren't projected on, so their neighbours' counts and shares take in part of that weight.", "The remaining notes are on the crystal's structure and ground state.", "r²SCAN puts the magnetic metals Cr, Fe and Co too low in energy beside many of their compounds, so one that has been made can seem unstable, most of all where that element is among its competing phases.", "r²SCAN can give a metal moments that are too large, or that the real one lacks, and can choose the wrong order."], "structure": {"cell": {"a": 13.873, "b": 3.969, "c": 6.102, "beta": 105.64}, "sites": [["Mn", "4i", 0.2759, 0, 0.3547], ["Fe", "2a", 0, 0, 0], ["Pd", "4i", 0.0951, 0, 0.4516], ["Pd", "4i", 0.1784, 0, 0.914], ["Pd", "4i", 0.3596, 0, 0.812], ["Pd", "4i", 0.4573, 0, 0.2684]], "relaxed_in": "r²SCAN", "starting_structure": "a calculated one from the Alexandria database"}, "values": {"filled_shells": {"Mn 3d": {"electrons_per_atom": 5.4, "centre_eV": -3.18, "lower_mark_eV": -4.8, "upper_mark_eV": -1.3}, "Fe 3d": {"electrons_per_atom": 6.3, "centre_eV": -4.13, "lower_mark_eV": -5.4, "upper_mark_eV": -1.3}, "Pd 4d": {"electrons_per_atom": 9.4, "centre_eV": -2.76, "lower_mark_eV": -4.8, "upper_mark_eV": -0.8}}, "states_at_the_fermi_level_per_eV_per_atom": 0.44, "mean_states_per_eV_per_atom_in_ranges_from_the_fermi_level": {"−1.5 to 0 eV": 1.28, "−0.3 to 0 eV": 0.72, "0 to 0.3 eV": 0.4, "0 to 1.5 eV": 0.56}, "shares_at_the_fermi_level_percent": {"Pd 4d": 57, "Fe 3d": 14, "Mn 3d": 6, "the rest": 23}, "states_at_the_fermi_level_per_eV_per_atom_of_its_element": {"Mn 3d": 0.13, "Fe 3d": 0.7, "Pd 4d": 0.34}}, "ground_state": {"method": "r²SCAN", "program": "our DFT code", "energy_above_hull_meV_per_atom": 24, "magnetic_order": "antiferromagnetic"}, "notes_on_the_results": {"notes": ["Within 1.5 eV of the Fermi level the density of states, per eV and atom and averaged over about 0.1 eV, is highest (1.91) at the lower end of that range. Within 1.5 eV of the Fermi level it is lowest (0.39) at +0.10 eV."]}, "run_times": {"this_property": ["Our DFT code, r²SCAN single point with density of states (22 atoms, 162 k-points, 935-point k-mesh for the density of states, spin-polarised): 7.1 min on 16 vCPUs (AMD EPYC)."]}}